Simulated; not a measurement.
{"property": "hyperfine couplings of a paramagnetic defect, as ESR and ENDOR would see them", "host": "β-Ga₂O₃", "formula": "Ga2O3", "defect": "Be on a site of Ga next to In on a site of Ga", "symbol": "Be_Ga–In_Ga", "charge": 1, "spin_S": "1", "lies_on": "site 1 of Ga's 2 kinds (4 O at a mean 1.84 Å in the crystal) and site 2 of Ga's 2 kinds (6 O at a mean 2.00 Å in the crystal)", "method": "Every coupling is calculated by DFT, and not measured, in the plane-wave PAW program VASP 6.6.1 (a patched build), with the tensors as in Szász, Hornos, Marsman and Gali (Phys. Rev. B 88, 075202). Each is under its method's name: the screened hybrid HSE06; DD-PBE0, an unscreened hybrid with a share of 1/ε∞ = 0.265 of exact exchange (with ε∞ from r²SCAN in our DFT code); the meta-GGA r²SCAN; or the GGA PBEsol. With less exact exchange a trapped carrier tends to spread further. The cell has 170 sites, on r²SCAN's lattice from our DFT code, with the Γ point alone, a cutoff of 405 eV and the PAW files Be_sv, Ga_d_GW, In_d and O. The starting structure and the spin came from an earlier search over sites, shapes and spins, in r²SCAN and HSE06 in our DFT code. HSE06 relaxed it at that spin, aiming at forces under 0.05 eV/Å. Each method was then made self-consistent at that one structure and spin, from HSE06's orbitals. The contact term includes VASP's perturbative term for the core's polarisation at O, which VASP finds with a GGA's potential in every method. It leaves out the frozen core's polarisation at Ga and In. No zero-field splitting is given, since this method can't give one for spins on heavier atoms or on separate anions. The calculation is scalar-relativistic, with no spin–orbit coupling, and so has no g shift and no orbital term. It has no vibrations either. Nuclear spins, moments and abundances are from EasySpin's table, after Stone (IAEA INDC(NDS)-0658 and 0650).", "lab_check": "For nuclei other than transition-metal guests' own, the method passed its check against 73 measured couplings of 45 centres: HSE06's median error in a coupling's size was 7%, with 65 within 30%. DD-PBE0's was 7%, r²SCAN's 10% and PBEsol's 19%. HSE06's median error in 16 measured quadrupole couplings' sizes was 8%, and 58 of 71 centres had the point group of their source's model. Signs weren't checked, and many of the measured values were read from abstracts or from others' tables. Another 8 measured centres have no finished calculation.", "known_error": "In tests in HSE06 on a few centres, the largest coupling of the atom with the most spin changed by up to 7% in a cell twice as large (5 centres, in SiC, AlN, Si₃N₄ and HfO₂), by up to 3% with a higher cutoff and finer grids (9 centres), and by under 1% when relaxed further (10). In the first two of those tests, weaker couplings changed by up to 11% and 6%. All of those were at the Γ point. For five more centres in smaller cells of InGaZnO₄, In₂O₃ and ZnO, three of them at a mean-value point, the higher cutoff and finer grids changed none by over 4%. In narrower gaps the spin reaches further, and the errors are larger: for Se⁺ in Si, in PBEsol, 512 sites on a mesh changed the nearest Si's coupling by about 20%, and a weaker one by over a factor of two. Each PAW file was tested on a few small radicals or free ions, against all-electron X2C in PySCF in the same functional, with the coupling's operator by our own code. Each isotope below has VASP's error in a for the worst test with s-like spin, and for the worst with pure p or d spin, whose a comes from polarisation alone, where there was such a test. Those errors are percentages of the all-electron HSE06 value, and a positive one lies on the side away from zero. With p or d spin, much of r²SCAN's and PBEsol's difference from HSE06 in a is this error in the core's treatment, so b and the atoms' spins compare the functionals more fairly. The field gradients weren't tested in that way. Quadrupole couplings of B, Zn, Ga, Ge and In may be somewhat off. Searching 61 defects again, with three times the random moves, found a lower state at 7 of their 183 stable charges (4%).", "definitions": "Couplings are for H = S·A·I, with the state's whole spin S, and include the sign of the isotope's magnetic moment. The isotropic part a is the contact term. The axial part b is half of the dipolar principal value of largest size, so an axial tensor has a + 2b along its axis and a − b across it. At g = 2, 28.0 MHz splits a line by 1 mT. Vzz is the electric field gradient's principal value of largest size, and η is |Vxx − Vyy|/|Vzz|. In the methods other than HSE06, b and Vzz are from the principal values whose axes lie nearest to HSE06's. An atom's spin is the net spin, in electrons, of all the space that is nearer to it than to any other atom, so a vacancy's is shared among its neighbours. The parts by angular momentum are those within its PAW sphere, which misses much of a diffuse orbital and can take in some of a neighbour's. Places are in Å from the defect's middle. They and the axes are in the Cartesian frame of the primitive cell below. A small v is a vacancy.", "notes": ["The quadrupole coupling of Be may be somewhat too large, through its PAW file.", "In r²SCAN the a of Be is a little rough. "], "structure_in_HSE06": {"in_words": "One Be lies on a 4-fold site of Ga, with 4 O at 1.60 to 1.76 Å. One In lies on a 6-fold site of Ga, with 6 O at 2.06 to 2.26 Å. Those two atoms are 3.49 Å apart.", "atoms_as_element_x_y_z_spin": ["Be 0.04 0.74 1.58 -0.01", "In -0.04 -0.74 -1.58 0.00", "O 0.97 -0.57 1.58 0.04", "O -1.22 0.79 2.58 0.01", "O 0.95 2.19 1.78 0.73", "O -0.32 0.97 -0.13 0.92", "O 1.99 -0.71 -1.23 0.01", "O -0.44 -2.37 -0.38 0.00", "O -2.04 -0.69 -2.33 0.00", "O 0.10 0.90 -3.01 0.00", "O 0.09 -2.33 -3.08 0.00", "O 0.53 2.33 4.13 0.23"]}, "spin_on_all_atoms_by_element": {"HSE06": {"Be": -0.01, "Ga": -0.03, "In": 0.0, "O": 2.05}, "DD-PBE0": {"Be": -0.01, "Ga": -0.03, "In": 0.0, "O": 2.05}, "r²SCAN": {"Be": -0.02, "Ga": -0.04, "In": 0.0, "O": 2.06}, "PBEsol": {"Be": -0.01, "Ga": -0.03, "In": 0.0, "O": 2.04}}, "isotopes": {"¹¹⁵In": {"I": "9/2", "γ/2π_MHz/T": 9.386, "Q_barn": 0.77, "natural_abundance_percent": 95.71, "tests_on_radicals": {"with s-like spin": {"all_electron_a_in_HSE06_MHz": 3007, "VASP's_error_percent": {"HSE06": -3, "r²SCAN": 0, "PBEsol": 1}}, "with pure p spin": {"all_electron_a_in_HSE06_MHz": -489, "VASP's_error_percent": {"HSE06": -3, "r²SCAN": 2, "PBEsol": -2}}, "VASP's_error_in_b_in_HSE06_percent": 0}}, "⁹Be": {"I": "3/2", "γ/2π_MHz/T": -5.983, "Q_barn": 0.0529, "natural_abundance_percent": 100.0, "tests_on_radicals": {"with s-like spin": {"all_electron_a_in_HSE06_MHz": -180, "VASP's_error_percent": {"HSE06": 0, "r²SCAN": -8, "PBEsol": 1}}, "VASP's_error_in_b_in_HSE06_percent": -4}}, "¹⁷O": {"I": "5/2", "γ/2π_MHz/T": -5.774, "Q_barn": -0.0256, "natural_abundance_percent": 0.038, "tests_on_radicals": {"with s-like spin": {"all_electron_a_in_HSE06_MHz": -275, "VASP's_error_percent": {"HSE06": 3, "r²SCAN": 15, "PBEsol": 6}}, "with pure p spin": {"all_electron_a_in_HSE06_MHz": -58.8, "VASP's_error_percent": {"HSE06": 5, "r²SCAN": 69, "PBEsol": 19}}, "VASP's_error_in_b_in_HSE06_percent": 2}}, "⁶⁹Ga": {"I": "3/2", "γ/2π_MHz/T": 10.248, "Q_barn": 0.171, "natural_abundance_percent": 60.108, "tests_on_radicals": {"with s-like spin": {"all_electron_a_in_HSE06_MHz": 1783, "VASP's_error_percent": {"HSE06": -1, "r²SCAN": -3, "PBEsol": 0}}, "with pure p spin": {"all_electron_a_in_HSE06_MHz": -310, "VASP's_error_percent": {"HSE06": 22, "r²SCAN": 31, "PBEsol": 5}}, "VASP's_error_in_b_in_HSE06_percent": -2}}}, "about_the_shells": "No symmetry was imposed on the runs. The approximate point group has those of the crystal's operations that keep the nearby atoms within 0.07 Å (0.2 Å in a flexible network, if its bonds match), and the main spins and their couplings within 15%, in HSE06 or on a mesh if one was run. Spins and tensors are averaged over it, since the supercell and its k-point often have less symmetry than the defect. Where they split like nuclei by more than that, the group found is too low. A shell is the nuclei of one element that lie about as far from the defect's middle and whose principal values match within about 5% of the largest, by symmetry or by chance. Its values are their mean, and its place, neighbours and axis are those of one of them. Only the defect's own atoms, those with the most spin and the most strongly coupled are given, and none that lies nearly as close to the defect's image in the next cell. The values are for one frozen structure, whose spin can be gathered on fewer atoms than ESR finds. A real centre that hops or tunnels between like distortions shows their average, and one on another of the host's sites may differ.", "approximate_point_group": "C1", "shells": [{"nucleus": "¹¹⁵In", "count": 1, "role": "the defect's own", "place_Å": "-0.04 -0.74 -1.58", "from_the_nearest_atom_with_the_most_spin_Å": 2.26, "neighbours": "6 O at 2.06 to 2.26 Å", "spin_on_each_atom": {"HSE06": -0.004, "DD-PBE0": -0.004, "r²SCAN": -0.004, "PBEsol": -0.001}, "spin_in_its_sphere_in_HSE06": {"s": -0.003, "p": -0.004, "d": 0.001}, "isotropic_a_MHz": {"HSE06": -38.8, "DD-PBE0": -37.5, "r²SCAN": -43.8, "PBEsol": -47.4}, "axial_b_MHz": {"HSE06": -0.77, "DD-PBE0": -0.77, "r²SCAN": -0.7, "PBEsol": 0.51}, "principal_values_in_HSE06_MHz": [-40.3, -38.2, -37.8], "axis_of_b_in_HSE06": "-0.39 0.60 0.70", "quadrupole_coupling_eQVzz/h_MHz": {"HSE06": 228, "DD-PBE0": 229, "r²SCAN": 207, "PBEsol": 192}, "η_in_HSE06": 0.05}, {"nucleus": "⁹Be", "count": 1, "role": "the defect's own", "place_Å": "0.04 0.74 1.58", "from_the_nearest_atom_with_the_most_spin_Å": 1.76, "neighbours": "4 O at 1.60 to 1.76 Å", "spin_on_each_atom": {"HSE06": -0.014, "DD-PBE0": -0.013, "r²SCAN": -0.016, "PBEsol": -0.011}, "spin_in_its_sphere_in_HSE06": {"s": -0.005, "p": -0.013}, "isotropic_a_MHz": {"HSE06": 3.08, "DD-PBE0": 3.07, "r²SCAN": 3.28, "PBEsol": 2.39}, "axial_b_MHz": {"HSE06": 0.63, "DD-PBE0": 0.64, "r²SCAN": 0.54, "PBEsol": 0.41}, "principal_values_in_HSE06_MHz": [4.34, 2.7, 2.18], "axis_of_b_in_HSE06": "0.84 -0.52 -0.17", "quadrupole_coupling_eQVzz/h_MHz": {"HSE06": -0.92, "DD-PBE0": -0.93, "r²SCAN": -0.81, "PBEsol": -0.71}, "η_in_HSE06": 0.87}, {"nucleus": "¹⁷O", "count": 1, "role": "the one with the most spin in HSE06", "place_Å": "-0.32 0.97 -0.13", "neighbours": "1 Be at 1.76 Å, 1 Ga at 2.16 Å and 1 In at 2.26 Å", "spin_on_each_atom": {"HSE06": 0.916, "DD-PBE0": 0.923, "r²SCAN": 0.827, "PBEsol": 0.656}, "spin_in_its_sphere_in_HSE06": {"s": 0.014, "p": 0.728}, "isotropic_a_MHz": {"HSE06": -28.1, "DD-PBE0": -28.9, "r²SCAN": -51.1, "PBEsol": -13.3}, "core's_part_of_a_in_HSE06_MHz": 57.9, "axial_b_MHz": {"HSE06": -64.9, "DD-PBE0": -65.5, "r²SCAN": -58.0, "PBEsol": -40.4}, "principal_values_in_HSE06_MHz": [-158, 39.6, 33.9], "axis_of_b_in_HSE06": "1.00 -0.08 -0.04", "quadrupole_coupling_eQVzz/h_MHz": {"HSE06": -14.0, "DD-PBE0": -14.2, "r²SCAN": -11.9, "PBEsol": -6.68}, "η_in_HSE06": 0.21}, {"nucleus": "¹⁷O", "count": 1, "place_Å": "0.95 2.19 1.78", "from_the_nearest_atom_with_the_most_spin_Å": 2.59, "neighbours": "1 Be at 1.73 Å and 2 Ga at 1.93 to 2.11 Å", "spin_on_each_atom": {"HSE06": 0.728, "DD-PBE0": 0.74, "r²SCAN": 0.65, "PBEsol": 0.552}, "spin_in_its_sphere_in_HSE06": {"s": 0.014, "p": 0.607}, "isotropic_a_MHz": {"HSE06": -34.0, "DD-PBE0": -34.7, "r²SCAN": -48.7, "PBEsol": -16.5}, "core's_part_of_a_in_HSE06_MHz": 49.0, "axial_b_MHz": {"HSE06": -56.7, "DD-PBE0": -57.6, "r²SCAN": -50.9, "PBEsol": -42.3}, "principal_values_in_HSE06_MHz": [-147, 22.9, 22.5], "axis_of_b_in_HSE06": "-0.19 0.11 0.98", "quadrupole_coupling_eQVzz/h_MHz": {"HSE06": -9.72, "DD-PBE0": -10.0, "r²SCAN": -7.87, "PBEsol": -5.33}, "η_in_HSE06": 0.23}, {"nucleus": "¹⁷O", "count": 1, "place_Å": "0.53 2.33 4.13", "from_the_nearest_atom_with_the_most_spin_Å": 4.55, "neighbours": "3 Ga at 1.87 to 2.00 Å", "spin_on_each_atom": {"HSE06": 0.229, "DD-PBE0": 0.222, "r²SCAN": 0.249, "PBEsol": 0.243}, "spin_in_its_sphere_in_HSE06": {"s": 0.008, "p": 0.202}, "isotropic_a_MHz": {"HSE06": -25.7, "DD-PBE0": -25.9, "r²SCAN": -28.6, "PBEsol": -16.8}, "core's_part_of_a_in_HSE06_MHz": 16.6, "axial_b_MHz": {"HSE06": -19.5, "DD-PBE0": -19.0, "r²SCAN": -20.7, "PBEsol": -19.4}, "principal_values_in_HSE06_MHz": [-64.7, -6.19, -6.11], "axis_of_b_in_HSE06": "-0.23 0.02 0.97", "quadrupole_coupling_eQVzz/h_MHz": {"HSE06": 1.38, "DD-PBE0": 1.5, "r²SCAN": 1.04, "PBEsol": 1.34}, "η_in_HSE06": 0.15}, {"nucleus": "⁶⁹Ga", "count": 1, "place_Å": "0.01 3.81 1.31", "from_the_nearest_atom_with_the_most_spin_Å": 3.2, "neighbours": "4 O at 1.82 to 1.93 Å", "spin_on_each_atom": {"HSE06": -0.007, "DD-PBE0": -0.007, "r²SCAN": -0.007, "PBEsol": -0.004}, "spin_in_its_sphere_in_HSE06": {"s": -0.004, "p": -0.008, "d": 0.003}, "isotropic_a_MHz": {"HSE06": -31.9, "DD-PBE0": -31.8, "r²SCAN": -32.6, "PBEsol": -28.3}, "axial_b_MHz": {"HSE06": 0.57, "DD-PBE0": 0.58, "r²SCAN": 0.64, "PBEsol": 0.62}, "principal_values_in_HSE06_MHz": [-33.0, -31.9, -30.7], "quadrupole_coupling_eQVzz/h_MHz": {"HSE06": 30.1, "DD-PBE0": 30.5, "r²SCAN": 27.3, "PBEsol": 25.0}, "η_in_HSE06": 0.92}, {"nucleus": "⁶⁹Ga", "count": 1, "place_Å": "-0.04 2.43 -1.70", "from_the_nearest_atom_with_the_most_spin_Å": 2.16, "neighbours": "6 O at 1.91 to 2.16 Å", "spin_on_each_atom": {"HSE06": -0.007, "DD-PBE0": -0.006, "r²SCAN": -0.007, "PBEsol": -0.006}, "spin_in_its_sphere_in_HSE06": {"s": -0.002, "p": -0.005, "d": -0.001}, "isotropic_a_MHz": {"HSE06": -17.1, "DD-PBE0": -16.8, "r²SCAN": -18.5, "PBEsol": -21.4}, "axial_b_MHz": {"HSE06": -0.31, "DD-PBE0": -0.3, "r²SCAN": -0.46, "PBEsol": -0.34}, "principal_values_in_HSE06_MHz": [-17.7, -17.1, -16.5], "quadrupole_coupling_eQVzz/h_MHz": {"HSE06": 21.9, "DD-PBE0": 22.1, "r²SCAN": 20.0, "PBEsol": 17.7}, "η_in_HSE06": 0.17}, {"nucleus": "⁶⁹Ga", "count": 1, "place_Å": "3.05 2.32 1.98", "from_the_nearest_atom_with_the_most_spin_Å": 4.19, "neighbours": "6 O at 1.91 to 2.11 Å", "spin_on_each_atom": {"HSE06": -0.005, "DD-PBE0": -0.005, "r²SCAN": -0.006, "PBEsol": -0.004}, "spin_in_its_sphere_in_HSE06": {"s": -0.002, "p": -0.004, "d": -0.001}, "isotropic_a_MHz": {"HSE06": -16.4, "DD-PBE0": -16.3, "r²SCAN": -16.9, "PBEsol": -16.2}, "axial_b_MHz": {"HSE06": -0.17, "DD-PBE0": -0.17, "r²SCAN": -0.29, "PBEsol": -0.23}, "principal_values_in_HSE06_MHz": [-16.8, -16.4, -16.2], "axis_of_b_in_HSE06": "0.98 -0.19 -0.06", "quadrupole_coupling_eQVzz/h_MHz": {"HSE06": 15.8, "DD-PBE0": 16.0, "r²SCAN": 13.8, "PBEsol": 12.0}, "η_in_HSE06": 0.9}], "agreement_between_methods": {"about": "Each is against HSE06. The overlap is 1 − Σ|s − s′|/Σ(|s| + |s′|) over all atoms, and is 1 where their spins are the same. The counts and the mean are over the shells above that have a principal value of 5 MHz or more in HSE06, and the mean is of the changes' sizes, in the principal value whose axis lies nearest to that of HSE06's largest. DD-PBE0 has nearly HSE06's share of exact exchange in this host, so their agreement is little test.", "DD-PBE0": {"overlap_of_the_atoms'_spins": 0.99, "shells_with_the_same_sign_of_a": "7 of 7", "same_strongest_shell": true, "mean_change_in_the_largest_principal_value_percent": 1}, "r²SCAN": {"overlap_of_the_atoms'_spins": 0.92, "shells_with_the_same_sign_of_a": "7 of 7", "same_strongest_shell": true, "mean_change_in_the_largest_principal_value_percent": 6}, "PBEsol": {"overlap_of_the_atoms'_spins": 0.79, "shells_with_the_same_sign_of_a": "7 of 7", "same_strongest_shell": false, "mean_change_in_the_largest_principal_value_percent": 20}}, "host_crystal": {"space_group": "C2/m", "primitive_cell_Å": ["0.0000 3.0398 0.0000", "-1.3888 0.0000 5.6410", "6.1283 -1.5199 0.0022"], "supercell_matrix": [[-2, -2, -1], [-4, 1, 0], [1, -1, -2]], "nearest_image_Å": 12.6}, "run_times": ["a rough start in PBEsol or PBEsol+U, an HSE06 relaxation, and the couplings in HSE06 and then in the three other methods, in VASP (170 atoms): 18,762 s on 32 vCPUs (AMD EPYC)."]}